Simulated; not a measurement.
{"formula": "SnGe4Te4Se", "space_group": "R3m", "property": "Seebeck coefficient against doping and temperature", "of": {"carriers": "electrons"}, "method": {"name": "Boltzmann equation at a constant relaxation time, on HSE06's bands with spin–orbit coupling, as our own script fitted them to its levels and r²SCAN's", "program": "The DFT code and BoltzTraP2 26.3.1", "known_error": "In our tests on 16 doped crystals with gaps under 1 eV in r²SCAN, it missed 66 measured coefficients by 20 μV/K in the median, and nine in ten by under 70. Our checks add no k-points between the lines that a note describes, so a value can occasionally be off by several times what they show, above all where many bands cross near an edge, as in a supercell."}, "notes": ["The undoped values hang on the gap, and the coefficient above all on the assumption that electrons and holes have the same relaxation time. At 300 K they hold only for a perfect crystal, since a real one's defects can outnumber so few carriers.", "Each mass is that of one parabolic band with as many electrons and the same conductivity or Seebeck coefficient. Those are of the electrons alone, and count the undoped crystal's own among them.", "The values without an axis are for grains of all orientations side by side.", "While one sign of carrier conducts, the coefficient depends on how the relaxation time changes with energy, and not on its length. The second set of values has scattering in proportion to the density of states, which in doped crystals missed measurements by more, nearly always falling short, and sometimes had the wrong sign.", "Doping only moves the Fermi level in the static crystal's bands, which is crude at 10²¹ per cm³. Phonon drag and polarons are left out, and whether the crystal can be so doped or so heated isn't calculated.", "The remaining notes are on the crystal's structure and ground state.", "Without spin–orbit coupling, a narrow gap in r²SCAN+rVV10 of a compound of Sb, Te, Hg or Tl can be too wide as well as too narrow."], "structure": {"cell": {"a": 4.179, "c": 54.037}, "sites": [["Sn", "3a", 0, 0, 0], ["Ge", "3a", 0, 0, 0.1965], ["Ge", "3a", 0, 0, 0.3971], ["Ge", "3a", 0, 0, 0.5959], ["Ge", "3a", 0, 0, 0.7969], ["Te", "3a", 0, 0, 0.0909], ["Te", "3a", 0, 0, 0.2897], ["Te", "3a", 0, 0, 0.4907], ["Te", "3a", 0, 0, 0.8902], ["Se", "3a", 0, 0, 0.6934]], "relaxed_in": "r²SCAN+rVV10", "starting_structure": "a calculated one from the Materials Project"}, "values": {"net_doping_per_cm3": [1e+18, 1e+19, 1e+20, 1e+21], "seebeck_coefficient_microvolt_per_K": {"300 K": [-412, -223, -91, -45], "600 K": [-509, -338, -174, -88], "900 K": [-133, -385, -247, -128]}, "seebeck_coefficient_with_scattering_by_density_of_states_microvolt_per_K": {"300 K": [-356, -166, -42, 3], "600 K": [-436, -252, -84, 0], "900 K": [-188, -291, -131, -17]}, "seebeck_coefficient_by_axis_microvolt_per_K": {"a": {"300 K": [-424, -235, -101, -46], "600 K": [-519, -359, -193, -91], "900 K": [-66, -393, -265, -131]}, "c": {"300 K": [-402, -213, -78, -41], "600 K": [-498, -315, -149, -81], "900 K": [-254, -374, -220, -122]}}, "conductivity_over_relaxation_time_1e18_per_ohm_m_s": {"300 K": [0.15, 1.5, 14, 93], "600 K": [0.14, 1.4, 13, 89], "900 K": [0.49, 1.3, 11, 85]}, "conductivity_over_relaxation_time_by_axis_1e18_per_ohm_m_s": {"a": {"300 K": [0.1, 1.0, 11, 97], "600 K": [0.11, 1.1, 11, 92], "900 K": [0.47, 1.1, 10, 86]}, "c": {"300 K": [0.25, 2.4, 20, 85], "600 K": [0.21, 2.0, 17, 85], "900 K": [0.52, 1.6, 14, 83]}}, "undoped_seebeck_coefficient_microvolt_per_K": {"300 K": -66, "600 K": -36, "900 K": -22}, "undoped_seebeck_coefficient_with_scattering_by_density_of_states_microvolt_per_K": {"300 K": -535, "600 K": -235, "900 K": -113}, "undoped_seebeck_coefficient_by_axis_microvolt_per_K": {"a": {"300 K": 243, "600 K": 102, "900 K": 52}, "c": {"300 K": -511, "600 K": -275, "900 K": -168}}, "undoped_conductivity_over_relaxation_time_1e18_per_ohm_m_s": {"300 K": 3.5e-05, "600 K": 0.035, "900 K": 0.47}, "undoped_conductivity_over_relaxation_time_by_axis_1e18_per_ohm_m_s": {"a": {"300 K": 3.1e-05, "600 K": 0.033, "900 K": 0.47}, "c": {"300 K": 4.3e-05, "600 K": 0.038, "900 K": 0.47}}, "undoped_carriers_of_each_sign_per_cm3": {"300 K": 130000000000000.0, "600 K": 1.4e+17, "900 K": 2e+18}, "fermi_level_above_the_conduction_band_bottom_eV": {"300 K": [-0.06, 0.01, 0.13, 0.35], "600 K": [-0.18, -0.06, 0.1, 0.34], "900 K": [-0.26, -0.15, 0.04, 0.31]}, "conductivity_mass_in_electron_masses": {"300 K": [0.19, 0.19, 0.2, 0.3], "600 K": [0.2, 0.21, 0.22, 0.32], "900 K": [0.24, 0.24, 0.25, 0.33]}, "seebeck_mass_in_electron_masses": {"300 K": [0.53, 0.54, 0.69, 1.5], "600 K": [0.68, 0.69, 0.82, 1.5], "900 K": [0.91, 0.92, 1.0, 1.6]}, "highest_power_factor_over_relaxation_time_1e10_W_per_m_K2_s": {"300 K": 19, "600 K": 69, "900 K": 140}, "doping_at_that_power_factor_per_cm3": {"300 K": 1e+21, "600 K": 1e+21, "900 K": 1e+21}, "seebeck_coefficient_at_that_power_factor_microvolt_per_K": {"300 K": -45, "600 K": -88, "900 K": -128}, "with_a_coefficient_of_at_least_100_microvolt_per_K": {"highest_power_factor_over_relaxation_time_1e10_W_per_m_K2_s": {"300 K": 11, "600 K": 62}, "doping_at_that_power_factor_per_cm3": {"300 K": 8e+19, "600 K": 6e+20}, "seebeck_coefficient_at_that_power_factor_microvolt_per_K": {"300 K": -101, "600 K": -101}}, "gap_of_these_bands_eV": 0.61}, "ground_state": {"method": "r²SCAN+rVV10", "program": "dft", "energy_above_hull_meV_per_atom": 33, "magnetic_order": "none"}, "notes_on_the_results": {"notes": ["The bands are r²SCAN's, corrected by a fit to HSE06's own levels at 46 k-points. Near the edges the fit misses a point that is left out of it by about 8 meV, on average.", "The bands have a gap of 0.61 eV. HSE06 was made self-consistent on a thin k-mesh, which can widen a narrow gap by about 0.05 eV.", "The sums count the calculated bands' states within 1.2 eV of the band edges, with BoltzTraP2's limit on the Fermi function's argument (fd._FD_XMAX) set to 60. For the second set, our script finds the mean squared velocity at each energy in bins of 0.005 meV, on up to eight randomly shifted k-meshes.", "BoltzTraP2 interpolated the bands from 3,810 k-points that symmetry leaves distinct, and misses further points near the edges by about 3 meV. The crystal's lattice planes lie up to 18.0 Å apart, so each k-point near a band edge was put on a line of 16 across the zone, at right angles to those planes. As a check, the sums were repeated with lines of half as many, and with a Fourier series that is smoother from one line to the next, each time with other random shifts. That changes the given tables of Seebeck coefficients and conductivities by 3% or less, with a coefficient's size taken as at least 86 μV/K and at most 500.", "The undoped crystal's own electrons and holes change the coefficient by 10 μV/K or more up to 10¹⁸ per cm³ at 600 K and up to 10¹⁹ at 900 K, and the second set's often at heavier doping and lower temperature too. Those values hang on the gap, and on giving electrons and holes the same relaxation time.", "The highest power factor is sought among the dopings of 10¹⁷ to 10²¹ per cm³ that give the coefficient the carriers' own sign, and leave the Fermi level within 0.5 eV of the gap. At 300, 600 and 900 K it is still rising at one of those limits. At 300 and 600 K its coefficient is under 100 μV/K in size, so the carriers' own conduction of heat would leave a poor thermoelectric."]}, "run_times": {"this_property": ["r²SCAN single point, 2 runs (10 atoms): 9 s (49 k-points) and 16 s (169 k-points) on 4 vCPUs (AMD EPYC).", "r²SCAN single point with band energies, 3 runs (10 atoms, 100 k-points): from 24 s (bands at 36 k-points) to 34 s (bands at 56 k-points) on 4 vCPUs (AMD EPYC), summing to 92 s.", "r²SCAN+SOC single point with band energies, 12 runs (10 atoms, 100 k-points): from 15 s (bands at 4 k-points) to 61 s (bands at 84 k-points) on 16 vCPUs, summing to 8.0 min.", "Gaussian-process model of a hybrid's correction to the bands, 4 runs: 4 to 7 s each on 4 vCPUs, summing to 22 s.", "HSE06+SOC single point with band energies, 3 runs (10 atoms, 16 k-points, light settings): from 6.0 min (bands at 12 k-points) to 9.1 min (bands at 18 k-points) on 16 vCPUs, summing to 22 min.", "r²SCAN+SOC single point with band energies, 33 runs (10 atoms, 100 k-points): from 74 s to 5.7 min (both of those: bands at 97 k-points) on 16 vCPUs (Intel Xeon), summing to 85 min.", "BoltzTraP2, band interpolation and Boltzmann transport, 3 runs (10 atoms, 22 bands): from 83 s (1,914 irreducible k-points) to 2.8 min (3,810 irreducible k-points) on 4 vCPUs, summing to 6.8 min.", "Together these used 31 vCPU-hours."]}}